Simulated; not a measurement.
{"formula": "TiTa6Sn", "space_group": "Amm2", "property": "electric field gradients and quadrupole couplings", "method": {"name": "r²SCAN", "program": "dft", "known_error": "In our tests on 74 crystals, none a known magnet or with a U, 83 quadrupole couplings lay typically 10% from the measured ones, but small ones can be far off, and in four salts with nearly degenerate d orbitals Fe's Mössbauer splittings were mostly 1.6 to 3 times too large."}, "notes": ["The gradients are for atoms at rest. Vzz is the tensor's principal value of largest size. A coupling is the size of eQVzz/h, for the isotope's tabulated quadrupole moment Q (Stone, IAEA, INDC(NDS)-0833, 2021). A site's number counts its element's sites in the structure's order.", "Spin–orbit coupling is left out, which can move the gradients at and beside Ta and Sn. In our tests it moved some heavy elements' by next to nothing, and Bi's in Bi₂Se₃ by over half.", "The gradients are those of the magnetic state, whose order, uneven filling of the orbitals or slight distortion can give a site a gradient or an asymmetry that the structure's symmetry forbids. Where it makes a site's atoms differ, the largest is given. An NQR line leaves out the hyperfine field of that order, which would split it."], "caution": "Some of these results are doubtful; see the notes after them.", "structure": {"cell": {"a": 3.424, "b": 9.25, "c": 9.235}, "sites": [["Ti", "2a", 0, 0, 0], ["Ta", "2a", 0, 0, 0.4849], ["Ta", "2b", 0.5, 0, 0.239], ["Ta", "4d", 0, 0.2424, 0.2409], ["Ta", "4e", 0.5, 0.2493, 0.4909], ["Sn", "2b", 0.5, 0, 0.7446]], "relaxed_in": "r²SCAN", "starting_structure": "a calculated one from the Alexandria database"}, "values": {"sites": {"Ti": {"Vzz_1e21_V_per_m2": -2.73, "asymmetry": 0.27, "Vzz_axis": "along b", "isotope": "49Ti", "quadrupole_coupling_size_MHz": 16.3, "highest_NQR_line_MHz": 3.46}, "Ta1": {"Vzz_1e21_V_per_m2": -16.7, "asymmetry": 0.24, "isotope": "181Ta", "quadrupole_coupling_size_MHz": 1278, "highest_NQR_line_MHz": 272}, "Ta2": {"Vzz_1e21_V_per_m2": -5.79, "asymmetry": 0.52, "isotope": "181Ta", "quadrupole_coupling_size_MHz": 444, "highest_NQR_line_MHz": 92.5}, "Ta3": {"Vzz_1e21_V_per_m2": -14.6, "asymmetry": 0.44, "isotope": "181Ta", "quadrupole_coupling_size_MHz": 1121, "highest_NQR_line_MHz": 235}, "Ta4": {"Vzz_1e21_V_per_m2": 34.9, "asymmetry": 0.26, "isotope": "181Ta", "quadrupole_coupling_size_MHz": 2672, "highest_NQR_line_MHz": 569}, "Sn": {"Vzz_1e21_V_per_m2": -0.76, "asymmetry": 0.45}}}, "ground_state": {"method": "r²SCAN", "program": "dft", "energy_above_hull_meV_per_atom": 75, "magnetic_order": "ferromagnetic", "kind_of_order_is_decided_in_this_method": false}, "notes_on_the_results": {"notes": ["At Ta1, Ta2, Ta3, Ta4 and Sn, a coarser mesh of k-points may change the gradient by up to a quarter, or by 0.04 × 10²¹ V/m² where it is small.", "The remaining notes are on the crystal's structure and ground state.", "The magnetic order is undecided, since the lowest states are too close to rank with confidence. DFT often gives a metal weak moments that the real one lacks, so this one's may not be real."]}, "run_times": {"this_property": ["r²SCAN single point with electric field gradients, 2 runs (8 atoms, spin-polarised): 88 s (1,300 k-points) and 96 s (2,592 k-points) on 16 vCPUs."]}}